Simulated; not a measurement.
{"material": "amorphous Si₆₅Na₂₂Ba₁₃ oxide", "family": "silicate glasses and oxynitrides", "design": {"base": "Si", "second": "Na", "second_percent": 22, "third": "Ba", "third_percent": 13, "fourth": null, "fourth_percent": 0, "nitrogen": 0}, "nominal_atomic_percent": {"Ba": 5.12, "Na": 8.66, "O": 60.63, "Si": 25.59}, "method": "One cell of this glass, which learned potentials quenched from the melt and DFT then relaxed. One cell's values scatter about the glass's. Springs kept the hot anions from pairing. So fast a quench leaves more disorder than a real glass has, and the composition may really crystallise or unmix. VASP then calculated the cells in r²SCAN+rVV10 at one k-point, without spin. A cell counts as relaxed if no force is over 0.15 eV/Å. A learned potential proposes how the ions follow a strain or a field, and directions in which it slides are pinned. That can leave one cell's modulus a fifth too high. The moduli are Voigt's averages, an upper bound. Neighbours are counted within 1.32 times the cation's usual distance to its three nearest anions, and their means are over the cations. The mean bond length averages each kind of bond's median. The formation energy is from the elements' crystals and molecules, whose runs had their own cutoff and k-meshes, with no correction. The electrons' responses are plain r²SCAN's. The spectrum is of independent electrons on a finer mesh, with the empty bands raised by HSE06's shift. Tauc's line is fitted where α is 30,000 to 200,000 per cm, and no gap is given where it ends well below the cells' lowest transitions. The index is at 633 nm, from ε∞ in a finite field, with that spectrum's dispersion.", "check_against_measurements": {"summary": "Against measurements on dense films and bulk glasses of oxides and oxynitrides, this method's mean error, and its root-mean-square error in a change, were: density 1% low and 5% (45 cases); Young's modulus 18% low and 21% (29 cases); index 1% high and 3% (34 cases); dielectric constant κ 3% low and 37% (76 cases); Tauc gap 13% low and 23% (31 cases, and 1 with no value). Over amorphous materials of all sorts, they were 1% high and 2% for 50 bond lengths, and 1% high and 13% for 53 coordination numbers. No formation energy or thermal conductivity was compared.", "properties": {"density": {"bar": "met", "least_change_taken_as_resolved": "12%"}, "Young's modulus": {"bar": "missed, with an error in a change of 21% (23% among films), against a bar of 11% and 64% for predicting no change", "least_change_taken_as_resolved": "26%"}, "refractive index": {"bar": "missed, with an error in a change of 4.1% among films, against a bar of 3.5% and 19% for predicting no change", "least_change_taken_as_resolved": "7%"}, "dielectric constant κ": {"bar": "missed, with an error in a change of 37% (45% among films), against a bar of 15% and 90% for predicting no change", "least_change_taken_as_resolved": "57%"}, "Tauc gap": {"bar": "missed, with an error in a change of 23%, against a bar of 9% and 39% for predicting no change", "least_change_taken_as_resolved": "26%"}, "mean bond length": {"bar": "missed, with an error in a change of 2.7% among films, against a bar of 2% and 22% for predicting no change", "least_change_taken_as_resolved": "4%"}, "mean coordination number": {"bar": "missed, with an error in a change of 13% (15% among films), against a bar of 10% and 69% for predicting no change", "least_change_taken_as_resolved": "17%"}}}, "atoms_in_the_cell": {"Ba": 5, "Na": 8, "O": 59, "Si": 25}, "density_g_per_cm3": 2.837, "youngs_modulus_gpa": 48.285, "mean_coordination": 4.5, "mean_bond_length_angstrom": 2.041, "formation_energy_ev_per_atom": -2.938, "static_dielectric_constant": 6.226, "refractive_index": 1.529, "tauc_gap_ev": 6.005, "bulk_modulus_gpa": 31.584, "shear_modulus_gpa": 19.388, "electronic_dielectric_constant": 2.306, "hse06_gap_between_levels_at_gamma_ev": 5.268, "failures": [], "structure_from_the_learned_potential": {"cubic_cell_side_angstrom": 11.431, "positions_angstrom": {"Ba": [[0.172, 6.252, 10.179], [4.386, 11.23, 7.016], [7.461, 6.704, 9.648], [4.09, 7.321, 4.248], [5.292, 3.924, 7.097]], "Na": [[0.887, 8.361, 1.486], [0.686, 10.813, 3.342], [3.167, 1.743, 9.836], [6.196, 9.972, 2.064], [10.498, 7.483, 4.839], [2.327, 2.951, 5.305], [3.722, 11.338, 0.841], [5.904, 3.045, 11.052]], "O": [[3.464, 4.67, 1.743], [9.766, 10.917, 5.102], [8.628, 9.182, 1.134], [1.232, 6.159, 1.208], [10.365, 10.84, 0.001], [5.404, 8.648, 6.094], [4.959, 9.511, 0.37], [7.263, 10.469, 5.856], [8.798, 9.178, 9.989], [3.017, 0.679, 4.994], [1.887, 7.323, 6.364], [8.216, 2.554, 9.864], [6.791, 6.049, 4.527], [6.287, 1.822, 8.137], [11.231, 0.731, 6.705], [10.196, 2.958, 5.507], [2.285, 9.34, 7.92], [0.955, 10.262, 9.943], [2.816, 8.588, 10.461], [5.328, 4.754, 9.598], [0.887, 1.165, 10.842], [8.658, 7.364, 3.113], [7.228, 9.146, 8.031], [2.973, 5.576, 10.725], [3.507, 11.037, 9.431], [11.431, 7.78, 8.16], [9.082, 3.98, 3.279], [1.348, 5.042, 7.73], [10.657, 9.019, 3.069], [10.539, 3.015, 11.315], [8.917, 1.806, 7.46], [5.274, 1.954, 4.779], [1.487, 3.056, 1.138], [7.741, 0.957, 4.148], [7.236, 5.479, 2.008], [9.202, 5.01, 10.25], [8.098, 9.909, 3.425], [3.607, 7.292, 1.19], [4.735, 0.089, 2.913], [3.261, 5.191, 5.797], [4.964, 7.213, 10.344], [9.114, 5.417, 5.525], [9.657, 10.205, 7.656], [3.95, 2.303, 0.441], [6.015, 7.782, 2.749], [1.306, 3.527, 9.936], [2.618, 2.696, 7.737], [10.737, 8.159, 11.43], [1.376, 10.672, 1.187], [6.705, 2.981, 2.798], [7.056, 5.815, 7.215], [0.325, 9.538, 6.168], [11.283, 2.998, 7.897], [3.25, 2.401, 3.052], [7.918, 0.057, 9.148], [8.15, 3.441, 0.747], [8.073, 7.887, 5.903], [7.536, 3.275, 5.265], [3.595, 6.222, 8.225]], "Si": [[7.143, 6.748, 3.039], [9.142, 8.877, 2.655], [2.529, 5.927, 7.005], [3.107, 3.06, 1.546], [10.623, 10.673, 6.464], [8.43, 10.05, 8.694], [10.392, 2.115, 6.912], [4.024, 1.138, 3.838], [0.563, 11.055, 11.311], [7.721, 6.274, 5.868], [0.681, 2.705, 11.218], [6.762, 2.235, 4.233], [2.746, 5.896, 0.914], [9.086, 3.549, 10.829], [1.364, 3.488, 8.289], [7.775, 1.591, 8.625], [6.911, 8.957, 6.421], [8.218, 10.936, 4.637], [9.02, 3.902, 4.907], [2.452, 9.854, 9.486], [9.72, 9.337, 11.349], [4.212, 5.881, 9.717], [4.156, 8.264, 11.37], [1.06, 8.477, 7.262], [7.835, 3.996, 2.207]]}}, "structure_relaxed_by_dft": {"cubic_cell_side_angstrom": 11.378, "positions_angstrom": {"Ba": [[0.177, 6.217, 10.134], [4.372, 11.201, 7.003], [7.417, 6.699, 9.621], [4.057, 7.292, 4.2], [5.271, 3.906, 7.049]], "Na": [[0.907, 8.325, 1.522], [0.652, 10.822, 3.332], [3.182, 1.77, 9.767], [6.201, 9.938, 2.035], [10.436, 7.454, 4.888], [2.336, 2.92, 5.273], [3.735, 11.299, 0.801], [5.894, 3.018, 10.978]], "O": [[3.483, 4.66, 1.749], [9.724, 10.907, 5.08], [8.601, 9.109, 1.14], [1.229, 6.123, 1.247], [10.307, 10.804, 0.017], [5.354, 8.605, 6.068], [4.978, 9.486, 0.328], [7.216, 10.443, 5.835], [8.779, 9.115, 9.945], [2.967, 0.625, 4.949], [1.88, 7.286, 6.301], [8.19, 2.56, 9.792], [6.748, 6.013, 4.511], [6.233, 1.784, 8.102], [11.211, 0.728, 6.699], [10.161, 2.935, 5.474], [2.274, 9.28, 7.881], [0.923, 10.22, 9.878], [2.788, 8.555, 10.423], [5.294, 4.708, 9.551], [0.892, 1.163, 10.798], [8.636, 7.304, 3.12], [7.182, 9.11, 8.002], [2.947, 5.556, 10.683], [3.477, 11.003, 9.404], [11.355, 7.72, 8.085], [9.024, 3.948, 3.259], [1.328, 5.022, 7.68], [10.635, 8.976, 3.078], [10.494, 3.012, 11.276], [8.858, 1.768, 7.4], [5.232, 1.908, 4.782], [1.494, 3.06, 1.145], [7.706, 0.962, 4.092], [7.188, 5.464, 1.978], [9.159, 5.014, 10.216], [8.071, 9.846, 3.424], [3.6, 7.278, 1.19], [4.724, 0.07, 2.878], [3.245, 5.145, 5.741], [4.934, 7.178, 10.282], [9.077, 5.395, 5.51], [9.614, 10.147, 7.615], [3.949, 2.294, 0.435], [5.996, 7.774, 2.731], [1.322, 3.517, 9.892], [2.597, 2.678, 7.678], [10.74, 8.136, 0.008], [1.39, 10.613, 1.18], [6.622, 2.995, 2.799], [7.022, 5.798, 7.205], [0.329, 9.493, 6.117], [11.2, 2.988, 7.898], [3.247, 2.389, 3.05], [7.901, 0.056, 9.145], [8.097, 3.405, 0.739], [8.031, 7.865, 5.869], [7.489, 3.257, 5.259], [3.57, 6.192, 8.175]], "Si": [[7.108, 6.719, 3.027], [9.119, 8.814, 2.664], [2.514, 5.892, 6.947], [3.114, 3.053, 1.55], [10.583, 10.63, 6.432], [8.395, 9.999, 8.663], [10.342, 2.099, 6.885], [3.997, 1.099, 3.815], [0.559, 11.005, 11.262], [7.682, 6.249, 5.85], [0.687, 2.702, 11.174], [6.711, 2.223, 4.22], [2.742, 5.877, 0.927], [9.043, 3.542, 10.778], [1.344, 3.473, 8.244], [7.731, 1.572, 8.581], [6.862, 8.926, 6.391], [8.175, 10.898, 4.614], [8.977, 3.88, 4.888], [2.427, 9.814, 9.439], [9.69, 9.288, 11.308], [4.184, 5.843, 9.665], [4.149, 8.241, 11.31], [1.051, 8.427, 7.207], [7.774, 3.977, 2.192]]}}, "run_times": ["melt and quench on the learned potential PET-MAD-S 1.6 (with VASP's single points, to correct its pressure), 6 runs (97 to 103 atoms): 6,855 to 7,268 s each on 4 vCPUs (AMD EPYC).", "r²SCAN+rVV10 relaxation in VASP, 6 runs (97 to 103 atoms): 733 to 5,007 s each on 16 vCPUs (AMD EPYC, Intel Xeon).", "r²SCAN response to a field in VASP, 4 runs (97 to 103 atoms): 869 to 2,387 s each on 16 vCPUs (AMD EPYC, Intel Xeon).", "r²SCAN response to a field in VASP (again, by damped steps, as the Born charges had missed their sum rule), 2 runs (97 atoms): 1,103 to 3,119 s each on 16 vCPUs (AMD EPYC, Intel Xeon).", "r²SCAN+rVV10 force constants in VASP, 4 runs (97 to 103 atoms): 839 to 1,361 s each on 16 vCPUs (AMD EPYC, Intel Xeon).", "r²SCAN+rVV10 elastic constants in VASP, 5 runs (97 to 103 atoms): 1,803 to 2,323 s each on 16 vCPUs (AMD EPYC, Intel Xeon).", "HSE06 levels in VASP, 4 runs (97 to 103 atoms): 129 to 277 s each on 16 vCPUs (AMD EPYC, Intel Xeon).", "r²SCAN optical spectrum in VASP, 4 runs (97 to 103 atoms): 404 to 1,097 s each on 16 vCPUs (AMD EPYC, Intel Xeon).", "r²SCAN+rVV10 elastic constants in VASP, with no result: 1,615 s on 16 vCPUs (AMD EPYC)."]}